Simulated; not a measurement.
{"formula": "C14H14OSe", "space_group": "P-1", "property": "spin–orbit splittings at the band edges", "method": {"name": "r²SCAN with spin–orbit coupling", "program": "dft", "known_error": "In our tests on 11 semiconductors with no atom heavier than tellurium, r²SCAN's split-off energies were typically 5% under the measured ones (in Carrier and Wei, arXiv:cond-mat/0403409), while its gaps are usually too narrow, and its spin splittings have had only one test against measurement (Sakano et al., arXiv:1205.3005)."}, "notes": ["The bands, and so the gap, were made self-consistent with spin–orbit coupling, with no atom moved.", "The crystal has an inversion, which with time reversal keeps every level twofold, so no band's spins are split.", "Coordinates of k are in the reciprocal axes of the conventional cell.", "The remaining notes are on the crystal's structure and ground state.", "In a crystal of molecules, the gap in r²SCAN+rVV10 was typically 35 to 45% narrower than by G₀W₀ in our tests."], "values": {"r²SCAN_gap_without_the_coupling_eV": 3.65, "r²SCAN_gap_with_the_coupling_eV": 3.65, "valence_top_at": "near k = (0.5, 0.29, 0.17)", "conduction_bottom_at": "zone-boundary point k = (0, 0.5, 0.5)", "valence_spin_splitting_meV": 0, "valence_spin_splitting_coefficient_α_eV_Å": 0, "conduction_spin_splitting_meV": 0, "conduction_spin_splitting_coefficient_α_eV_Å": 0}, "structure": {"cell": {"a": 7.071, "b": 7.818, "c": 10.988, "alpha": 84.32, "beta": 72.65, "gamma": 85.31}, "sites": [["C", "2i", -0.0059, 0.3685, 0.3039], ["C", "2i", -0.0015, 0.683, 0.2359], ["C", "2i", 0.0696, 0.2203, 0.3604], ["C", "2i", 0.0747, 0.5275, 0.3017], ["C", "2i", 0.1715, 0.643, 0.7536], ["C", "2i", 0.2179, 0.2297, 0.419], ["C", "2i", 0.2244, 0.5347, 0.3607], ["C", "2i", 0.2309, 0.1226, 0.0315], ["C", "2i", 0.2801, 0.0046, 0.9386], ["C", "2i", 0.2939, 0.3872, 0.4193], ["C", "2i", 0.3174, 0.2808, 0.0048], ["C", "2i", 0.414, 0.0446, 0.8198], ["C", "2i", 0.451, 0.3226, 0.886], ["C", "2i", 0.5021, 0.7957, 0.2065], ["H", "2i", 0.0261, 0.3474, 0.8529], ["H", "2i", 0.0775, 0.9727, 0.3787], ["H", "2i", 0.1, 0.7867, 0.2138], ["H", "2i", 0.1212, 0.6201, 0.858], ["H", "2i", 0.1449, 0.2676, 0.7042], ["H", "2i", 0.1267, 0.0909, 0.1242], ["H", "2i", 0.2329, 0.7693, 0.73], ["H", "2i", 0.2148, 0.8803, 0.9589], ["H", "2i", 0.2699, 0.1148, 0.4661], ["H", "2i", 0.2902, 0.5454, 0.719], ["H", "2i", 0.28, 0.3727, 0.0773], ["H", "2i", 0.4071, 0.3946, 0.4665], ["H", "2i", 0.4538, 0.9514, 0.7481], ["H", "2i", 0.4843, 0.5528, 0.1351], ["O", "2i", 0.0088, 0.9317, 0.6427], ["Se", "2i", 0.3297, 0.747, 0.3766]], "relaxed_in": "r²SCAN+rVV10", "starting_structure": "a measured one from the Crystallography Open Database"}, "ground_state": {"method": "r²SCAN+rVV10", "program": "dft", "energy_above_hull_meV_per_atom": 158, "magnetic_order": "none"}, "notes_on_the_results": {"notes": ["Without the coupling, neither edge is a threefold level that lies clear of the other bands, so no split-off energy is given."]}, "run_times": {"this_property": ["r²SCAN single point, 2 runs (60 atoms): 12 s (18 k-points) and 29 s (84 k-points) on 16 vCPUs (Intel Xeon).", "r²SCAN single point with band energies, 3 runs (60 atoms, 18 k-points): from 22 s (bands at 15 k-points) to 71 s (bands at 74 k-points) on 16 vCPUs (Intel Xeon), summing to 2.2 min.", "r²SCAN+SOC single point with band energies (60 atoms, 18 k-points, with a search for the band edges over many further k-points): 45 s on 16 vCPUs (Intel Xeon).", "Together these used 59 vCPU-minutes."]}}